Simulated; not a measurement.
{"material": "amorphous SiO₂/largely crystalline HfO₂ with an oxide layer of 75% Lu and 25% Ga", "family": "dipole layers between amorphous silica and largely crystalline hafnia", "design": {"dopant": "Ga", "codopant": "Lu", "share": 75}, "added_cations_1e14_per_cm2": {"Ga": 1.81, "Lu": 5.44}, "method": "Learned potentials made this structure. NEP89 quenched the two films, and PET-MAD relaxed them, and then, with every mass set to 25 u, melted the middle of the stack at 5000 K, held it at 3200 K for 4.5 ps, cooled it to 1400 K in 9 ps and then to 100 K, and relaxed it. r²SCAN at 500 eV (PAW, Γ point, dipole correction) then relaxed it for up to 12 steps, towards 0.12 eV/Å. Atoms tagged 0 stayed where the potentials put them, and those tagged 2 moved as one body. The undoped stacks' and crystalline oxides' values were calculated beforehand in the DFT code, with the same PAW files. A threshold shift is the vacuum step of a blank, which is the same stack with a layer of HfO₂, less this stack's.", "check_against_measurements": "This method missed its check: for six elements, differences between mean shifts were 0.32 V off, where 0.25 was allowed and predicting no change gives 0.44. That supports a large change's direction, and not its size. The other quantities are unchecked. No measured shift was compared for Ga. No measured shift was compared for Lu.", "limits": "There is no silicon channel, gate metal or fixed charge, and the layer was put at the interface by hand. The potentials have no explicit long-range electrostatics. PET-MAD's energies favour large dipoles more than r²SCAN's do, so it probably exaggerates differences between layers. The slab's free faces can set its gap. The melt's height is fixed by an assumed volume for each oxide, which the added thickness mostly repeats.", "note": "This is one small glass. Its step scatters from glass to glass by 0.6 to 1.2 V, depending on the layer, so only the mean of many is a prediction. A state's shares are as the DFT code divides it among the atoms, and another division would give other shares.", "zero_of_the_shifts": "The blank only adds HfO₂ to HfO₂, which should shift nothing, yet its vacuum step lies 0.26 ± 0.05 V from that of the stack with no layer, for an unknown cause. So the zero of these shifts is unsure by about that much, and those from the blank were mostly more negative than the measured ones. This layer's mean shift is negative from the blank and positive from the stack with no layer, so the calculation doesn't show which way it moves a threshold.", "threshold_shift_of_all_cells_V": {"mean": -0.138, "standard_error": 0.07, "cells": 128, "mean_from_the_stack_with_no_layer": 0.127}, "r2SCAN": {"vacuum_step_hafnia_less_silica_eV": -1.623, "slab_gap_eV": 3.987, "highest_filled_state_shares": {"O": 0.91, "Si": 0.03, "Hf": 0.0, "Lu": 0.05, "Ga": 0.0}, "lowest_empty_state_shares": {"O": 0.49, "Si": 0.02, "Hf": 0.36, "Lu": 0.02, "Ga": 0.11}, "threshold_shift_V": 0.13, "largest_force_left_eV_per_angstrom": 0.085, "dopants": {"Ga": {"effective_coordination_number": 4.51, "oxygen_bond_angstrom": 1.899, "share_of_its_oxygens_on_Si": 0.22, "share_of_its_oxygens_on_Hf": 0.89}, "Lu": {"effective_coordination_number": 5.39, "oxygen_bond_angstrom": 2.222, "share_of_its_oxygens_on_Si": 0.7, "share_of_its_oxygens_on_Hf": 0.35}}, "Si_O_Si_bridges": 40, "oxygens_on_one_Si": 16, "O_O_bonds": 0}, "HSE06_on_that_structure": {"vacuum_step_hafnia_less_silica_eV": -1.77, "slab_gap_eV": 5.095}, "structure_from_the_learned_potentials": {"cell_angstrom": [10.5, 10.5, 29.0], "elements": "O Si Si O O Si Si O O Si O O Si O O O O O Si O O O O O O O O O Si O O Si O O O Si Si O O O Si O O O Si O O Si O O Si Si Si O Si O O O O Si O O Si Si Si O Si Si O O O O Hf Hf O Hf Hf O O O Hf Hf O O O O O O O O O O Hf O O O Hf Hf Hf O O O O O O Hf O Hf O O O O O O O O O Hf Hf Hf O O O Hf O O O Hf O O Hf Hf Hf O O Hf O O Hf O O Hf O Hf O Lu Lu Lu Lu O O Ga O Lu Lu O O O O O O O O Ga", "tags": "10001011111010010011000010101010111011110000100001011100011010100010011012111211221212221212222112122111222112121122222121111112121121222211112211111111111111111111", "positions_angstrom": [[8.366, 9.797, 12.429], [2.773, 7.508, 6.25], [5.548, 6.995, 7.054], [3.584, 1.217, 7.995], [2.441, 1.349, 10.339], [3.217, 6.475, 8.761], [10.377, 4.678, 10.704], [10.06, 0.013, 10.36], [4.414, 10.304, 10.297], [4.812, 10.238, 11.909], [7.643, 2.64, 9.332], [2.497, 7.604, 7.85], [1.295, 1.46, 16.085], [8.548, 8.969, 6.092], [0.393, 4.509, 6.829], [9.37, 3.174, 14.117], [6.854, 7.806, 7.566], [10.115, 5.268, 9.192], [3.875, 1.168, 9.573], [3.494, 10.071, 12.831], [9.142, 8.653, 8.663], [6.147, 5.694, 6.293], [2.276, 0.732, 5.863], [8.913, 0.657, 7.63], [0.754, 3.317, 10.604], [10.33, 0.14, 5.485], [0.38, 0.223, 15.642], [8.212, 4.478, 7.536], [10.371, 4.032, 15.03], [4.796, 1.503, 5.713], [9.109, 4.358, 11.687], [2.027, 4.667, 6.783], [3.06, 6.674, 10.358], [1.124, 2.902, 15.331], [4.947, 2.314, 10.014], [0.05, 9.358, 9.083], [6.17, 3.363, 9.551], [1.0, 9.808, 18.103], [5.9, 9.061, 12.133], [1.646, 7.95, 12.527], [6.69, 4.342, 6.993], [7.545, 0.778, 5.369], [4.416, 7.71, 6.098], [2.776, 3.269, 6.373], [8.673, 0.35, 11.238], [5.593, 3.934, 8.136], [2.401, 5.958, 5.815], [9.656, 5.201, 7.644], [9.346, 6.672, 7.034], [8.584, 1.821, 11.921], [8.824, 0.057, 6.097], [1.744, 2.369, 11.47], [7.064, 9.202, 13.284], [1.118, 8.659, 10.014], [1.202, 10.078, 6.19], [2.55, 5.073, 8.271], [4.798, 6.534, 8.415], [0.771, 5.817, 11.383], [6.202, 4.324, 10.794], [6.364, 1.635, 6.126], [7.04, 3.54, 13.414], [6.475, 1.238, 7.708], [8.499, 3.242, 12.729], [3.366, 1.736, 6.48], [7.773, 1.135, 8.692], [0.888, 9.844, 7.781], [2.141, 6.605, 11.692], [8.456, 7.984, 7.358], [6.737, 3.186, 5.881], [2.948, 5.91, 12.944], [7.595, 0.208, 10.0], [1.851, 8.677, 5.597], [4.728, 3.398, 19.482], [4.648, 2.152, 23.205], [6.284, 2.024, 19.339], [7.898, 7.722, 15.931], [0.935, 8.278, 19.585], [2.897, 1.004, 23.629], [2.763, 7.402, 19.44], [7.568, 9.207, 17.428], [2.894, 10.069, 22.102], [6.4, 10.068, 22.1], [9.968, 4.5, 19.903], [4.647, 3.405, 21.623], [6.373, 7.266, 19.681], [6.4, 8.695, 23.57], [9.898, 8.694, 23.581], [8.158, 8.657, 21.619], [2.881, 0.995, 16.139], [2.895, 6.256, 23.63], [9.779, 7.186, 19.864], [4.648, 0.68, 21.814], [9.895, 4.814, 22.106], [8.147, 5.933, 21.81], [6.398, 1.003, 23.628], [2.893, 9.858, 19.966], [1.323, 3.353, 19.462], [4.647, 7.402, 23.202], [6.397, 5.78, 18.178], [1.139, 8.656, 21.619], [8.15, 3.407, 21.622], [6.311, 4.61, 20.003], [2.853, 5.624, 15.696], [4.642, 6.964, 17.893], [1.146, 0.684, 21.813], [2.894, 4.816, 22.108], [4.646, 5.93, 21.816], [2.648, 6.449, 17.468], [10.142, 2.088, 19.852], [6.399, 3.444, 23.576], [3.116, 2.079, 19.176], [8.149, 0.683, 21.81], [0.68, 5.084, 14.136], [1.006, 1.787, 17.71], [1.146, 3.405, 21.626], [2.893, 8.696, 23.57], [6.397, 6.255, 23.629], [8.149, 2.15, 23.204], [6.397, 4.817, 22.105], [4.63, 8.395, 19.448], [4.648, 8.655, 21.619], [3.0, 4.462, 20.033], [2.27, 8.168, 16.129], [6.571, 0.472, 17.952], [8.252, 6.892, 17.916], [8.026, 4.301, 18.134], [6.787, 5.936, 16.108], [8.149, 7.402, 23.201], [0.701, 7.185, 17.811], [9.893, 3.442, 23.58], [8.21, 2.945, 19.534], [2.871, 0.384, 18.233], [1.144, 7.404, 23.203], [1.368, 4.781, 18.069], [9.894, 6.251, 23.631], [9.897, 10.064, 22.104], [9.897, 0.999, 23.631], [1.145, 5.931, 21.815], [8.072, 8.36, 19.467], [6.485, 9.802, 19.867], [9.775, 4.725, 16.323], [9.868, 5.599, 18.194], [2.897, 3.445, 23.581], [1.146, 2.15, 23.208], [5.144, 4.203, 17.654], [5.188, 3.227, 12.267], [2.711, 4.135, 14.165], [1.6, 6.992, 14.451], [1.612, 9.93, 11.666], [9.868, 7.942, 15.58], [2.949, 3.205, 12.182], [10.114, 0.676, 18.68], [1.041, 1.34, 12.462], [4.786, 0.856, 14.707], [6.291, 3.736, 15.674], [9.754, 9.761, 19.89], [6.018, 1.631, 16.394], [6.453, 10.064, 14.523], [5.398, 1.15, 12.518], [7.517, 7.828, 13.996], [4.617, 3.141, 14.484], [8.44, 1.28, 18.164], [4.632, 9.958, 17.982], [0.63, 9.015, 16.379]]}, "structure_after_r2SCAN": {"cell_angstrom": [10.5, 10.5, 29.0], "elements": "O Si Si O O Si Si O O Si O O Si O O O O O Si O O O O O O O O O Si O O Si O O O Si Si O O O Si O O O Si O O Si O O Si Si Si O Si O O O O Si O O Si Si Si O Si Si O O O O Hf Hf O Hf Hf O O O Hf Hf O O O O O O O O O O Hf O O O Hf Hf Hf O O O O O O Hf O Hf O O O O O O O O O Hf Hf Hf O O O Hf O O O Hf O O Hf Hf Hf O O Hf O O Hf O O Hf O Hf O Lu Lu Lu Lu O O Ga O Lu Lu O O O O O O O O Ga", "tags": "10001011111010010011000010101010111011110000100001011100011010100010011012111211221212221212222112122111222112121122222121111112121121222211112211111111111111111111", "positions_angstrom": [[8.448, 9.635, 12.285], [2.773, 7.508, 6.25], [5.548, 6.995, 7.054], [3.584, 1.217, 7.995], [2.547, 1.176, 10.316], [3.217, 6.475, 8.761], [10.494, 4.608, 10.639], [10.075, 0.036, 10.268], [4.594, 10.18, 10.154], [4.969, 10.002, 11.755], [7.678, 2.634, 9.325], [2.497, 7.604, 7.85], [1.528, 1.258, 15.801], [8.548, 8.969, 6.092], [0.393, 4.509, 6.829], [9.414, 2.946, 14.087], [6.854, 7.806, 7.566], [10.115, 5.268, 9.192], [3.973, 1.052, 9.529], [3.632, 9.896, 12.649], [9.142, 8.653, 8.663], [6.147, 5.694, 6.293], [2.276, 0.732, 5.863], [8.913, 0.657, 7.63], [0.902, 3.262, 10.476], [10.33, 0.14, 5.485], [0.594, 0.04, 15.362], [8.212, 4.478, 7.536], [10.57, 3.801, 14.791], [4.796, 1.503, 5.713], [9.26, 4.221, 11.643], [2.027, 4.667, 6.783], [3.128, 6.737, 10.341], [1.326, 2.701, 15.083], [5.048, 2.196, 9.981], [0.05, 9.358, 9.083], [6.193, 3.344, 9.521], [1.286, 9.671, 17.825], [6.004, 8.772, 11.977], [1.668, 7.854, 12.524], [6.69, 4.342, 6.993], [7.545, 0.778, 5.369], [4.416, 7.71, 6.098], [2.776, 3.269, 6.373], [8.698, 0.255, 11.152], [5.593, 3.934, 8.136], [2.401, 5.958, 5.815], [9.656, 5.201, 7.644], [9.346, 6.672, 7.034], [8.642, 1.693, 11.87], [8.824, 0.057, 6.097], [1.86, 2.288, 11.356], [7.238, 8.81, 13.05], [1.102, 8.642, 10.027], [1.202, 10.078, 6.19], [2.55, 5.073, 8.271], [4.798, 6.534, 8.415], [0.868, 5.772, 11.283], [6.196, 4.274, 10.781], [6.364, 1.635, 6.126], [7.161, 3.434, 13.274], [6.475, 1.238, 7.708], [8.627, 3.11, 12.65], [3.366, 1.736, 6.48], [7.773, 1.135, 8.692], [0.888, 9.844, 7.781], [2.218, 6.555, 11.654], [8.456, 7.984, 7.358], [6.737, 3.186, 5.881], [3.03, 5.816, 12.848], [7.573, 0.168, 9.964], [1.851, 8.677, 5.597], [5.002, 3.267, 19.184], [4.926, 2.01, 22.893], [6.558, 1.903, 19.042], [8.014, 7.65, 15.572], [1.17, 8.139, 19.29], [3.175, 0.862, 23.317], [3.01, 7.303, 19.146], [7.882, 9.118, 17.208], [3.173, 9.928, 21.79], [6.679, 9.926, 21.788], [10.17, 4.36, 19.602], [4.926, 3.263, 21.311], [6.628, 7.138, 19.372], [6.678, 8.554, 23.258], [10.176, 8.553, 23.269], [8.437, 8.515, 21.306], [3.11, 0.784, 15.833], [3.174, 6.115, 23.318], [10.02, 7.042, 19.564], [4.926, 0.539, 21.502], [10.174, 4.673, 21.794], [8.426, 5.791, 21.498], [6.677, 0.862, 23.316], [3.206, 9.744, 19.668], [1.596, 3.228, 19.162], [4.926, 7.261, 22.89], [6.643, 5.668, 17.863], [1.418, 8.515, 21.306], [8.428, 3.265, 21.309], [6.606, 4.477, 19.686], [2.886, 5.401, 15.512], [4.89, 6.858, 17.583], [1.425, 0.542, 21.501], [3.172, 4.674, 21.796], [4.924, 5.788, 21.503], [2.886, 6.363, 17.187], [10.422, 1.962, 19.563], [6.677, 3.303, 23.264], [3.394, 1.969, 18.844], [8.428, 0.542, 21.498], [0.822, 4.738, 13.75], [1.278, 1.627, 17.42], [1.425, 3.264, 21.314], [3.172, 8.554, 23.258], [6.676, 6.113, 23.317], [8.428, 2.009, 22.892], [6.676, 4.675, 21.793], [4.896, 8.274, 19.136], [4.927, 8.514, 21.306], [3.285, 4.336, 19.728], [2.471, 7.992, 15.829], [6.864, 0.334, 17.708], [8.476, 6.776, 17.578], [8.284, 4.16, 17.768], [6.97, 5.835, 15.806], [8.427, 7.261, 22.889], [0.909, 7.094, 17.5], [10.172, 3.301, 23.268], [8.488, 2.846, 19.219], [3.138, 0.252, 17.953], [1.422, 7.262, 22.891], [1.587, 4.709, 17.866], [10.173, 6.109, 23.319], [10.176, 9.923, 21.792], [10.176, 0.858, 23.319], [1.423, 5.79, 21.503], [8.327, 8.219, 19.148], [6.734, 9.673, 19.576], [10.127, 4.682, 16.029], [10.092, 5.488, 17.904], [3.176, 3.304, 23.269], [1.425, 2.008, 22.896], [5.391, 4.07, 17.362], [5.341, 2.946, 12.169], [2.906, 3.981, 13.97], [1.48, 6.728, 14.33], [1.651, 9.843, 11.691], [10.036, 7.822, 15.297], [3.128, 3.079, 11.999], [10.381, 0.554, 18.392], [1.137, 1.326, 12.4], [5.042, 0.539, 14.593], [6.506, 3.565, 15.43], [10.021, 9.63, 19.584], [6.321, 1.42, 16.084], [6.699, 9.43, 14.499], [5.663, 0.832, 12.462], [7.848, 7.425, 13.588], [4.775, 2.891, 14.33], [8.721, 1.18, 17.871], [4.902, 9.839, 17.644], [0.84, 8.85, 16.132]]}, "run_times": ["melt and quench of 2 cells with the learned potential PET-MAD, 64 runs (164 atoms): 2,304 to 6,166 s each on 4 vCPUs (AMD EPYC, Intel Xeon).", "r²SCAN relaxation, 128 runs (164 atoms): 111 to 1,505 s each on 16 vCPUs (AMD EPYC, Intel Xeon).", "HSE06 single point, 4 runs (164 atoms): 470 to 1,416 s each on 16 vCPUs (AMD EPYC, Intel Xeon)."]}